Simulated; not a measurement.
{"formula": "SbSCl9", "space_group": "C2/m", "property": "Bader charges", "method": {"name": "r²SCAN+rVV10, with Bader's analysis of the density", "program": "our DFT code", "known_error": "In our tests on over 100 crystals, our DFT code's and VASP's mean charges of an element differed by 0.01 e in the median, and by about 0.3 e at most, in perchlorates, where our DFT code's match a calculation with all the electrons."}, "notes": ["Sites are numbered by element in the order of the structure's list, and are given only where an element's atoms differ by 0.05 e or more.", "A Bader charge is not an oxidation state: in a salt it's usually smaller, and in an alloy it also counts how the atoms share the space.", "Our own script averages the atoms' charges, and gives any maximum of the density on a bond between two like atoms of a non-metal or metalloid to those atoms.", "The values leave out spin–orbit coupling.", "The remaining notes are on the crystal's structure and ground state.", "In a crystal of molecules, the gap in r²SCAN+rVV10 was typically 35 to 45% narrower than by G₀W₀ in our tests."], "structure": {"cell": {"a": 12.341, "b": 7.74, "c": 13.788, "beta": 108.19}, "sites": [["Sb", "2a", 0, 0, 0], ["Sb", "2d", 0, 0.5, 0.5], ["S", "4i", 0.1513, 0, 0.7173], ["Cl", "4g", 0, 0.3042, 0], ["Cl", "4i", 0.0358, 0, 0.1821], ["Cl", "4i", 0.2031, 0, 0.0314], ["Cl", "4i", 0.2123, 0, 0.5989], ["Cl", "4i", 0.3005, 0, 0.409], ["Cl", "8j", 0.0318, 0.281, 0.3889], ["Cl", "8j", 0.2303, 0.1997, 0.8019]], "relaxed_in": "r²SCAN+rVV10", "starting_structure": "a calculated one from the Materials Project"}, "values": {"mean_charges_e": {"Sb": 2.36, "S": 0.97, "Cl": -0.37}, "charges_of_unlike_sites_e": {"Cl1": -0.5, "Cl2": -0.53, "Cl3": -0.51, "Cl4": -0.09, "Cl5": -0.5, "Cl6": -0.52, "Cl7": -0.08}, "mean_basin_volumes_Å3": {"Sb": 12.2, "S": 14.2, "Cl": 30.0}}, "ground_state": {"method": "r²SCAN+rVV10", "program": "our DFT code", "energy_above_hull_meV_per_atom": 0, "magnetic_order": "none"}, "notes_on_the_results": {"notes": ["The basins leave out 5% of the cell, where the density is under 0.001 electrons per bohr³."]}, "run_times": {"this_property": ["Our DFT code, r²SCAN+rVV10 single point with Bader charges (22 atoms, 75 k-points): 9 s on 16 vCPUs (AMD EPYC)."]}}